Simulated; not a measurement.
{"formula": "HfIrCu", "space_group": "Cmcm", "property": "Mössbauer parameters", "of": {"nucleus": "193Ir"}, "method": {"name": "r²SCAN", "program": "dft", "known_error": "These runs use's own PAW data, which differ from the ground state's."}, "notes": ["Spin–orbit coupling is left out, which can move the gradients at and beside Hf and Ir. In our tests it moved some heavy elements' by next to nothing, and Bi's in Bi₂Se₃ by over half."], "structure": {"cell": {"a": 4.196, "b": 9.092, "c": 5.051}, "sites": [["Hf", "4c", 0, 0.2877, 0.25], ["Ir", "4c", 0, 0.5996, 0.25], ["Cu", "4a", 0, 0, 0]], "relaxed_in": "r²SCAN", "starting_structure": "a calculated one from the Alexandria database"}, "values": {"sites": {"Ir": {"isomer_shift_mm_per_s": 1.8, "quadrupole_splitting_mm_per_s": -1.44, "Vzz_1e21_V_per_m2": -9.33, "asymmetry": 0.0, "Vzz_axis": "along a"}}}, "ground_state": {"method": "r²SCAN", "program": "dft", "energy_above_hull_meV_per_atom": 27, "magnetic_order": "none"}, "notes_on_the_results": {"notes": ["The parameters are for atoms at rest. Velocities are for the γ ray of 73 keV. The splitting has the sign of eQVzz, for the ground level's tabulated quadrupole moment Q of +751 mb (Stone, IAEA, INDC(NDS)-0833, 2021).", "By Löwdin's projections in the DFT code, Ir's d orbitals hold 8.13 electrons, and dxy + dx²−y² − (dxz + dyz)/2 − dz² is +0.02, with z along the axis of Vzz. These counts move charge from anions to cations, so they compare only between sites with like neighbours, and to about 0.03 electron. A positive imbalance makes Vzz more positive, but uneven p orbitals, which aren't counted, often outweigh it.", "The isomer shift is against Ir metal, from the density at the nucleus by a straight line that is fitted to the measured shifts of 7 sites. So few sites make the known error itself unsure, and five of them are complex ions, which we calculated in salts of our own choice."]}, "run_times": {"this_property": ["r²SCAN single point with electric field gradients (6 atoms, 3,888 k-points): 4.0 min on 4 vCPUs (Intel Xeon).", "r²SCAN single point with electric field gradients on a coarser k-mesh as a check (6 atoms, 1,920 k-points): 98 s on 4 vCPUs (Intel Xeon).", "r²SCAN single point (6 atoms, 960 k-points): 37 s on 4 vCPUs (AMD EPYC).", "Together these used 25 vCPU-minutes."]}}